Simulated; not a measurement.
{"formula": "MgZnIn2", "space_group": "P4/mmm", "property": "optical response and colour of a metal", "method": {"name": "r²SCAN", "program": "dft", "known_error": "In our tests on 21 metals, its reflectance near 633 nm missed the measured one by 4 percentage points in the median, but by 19 to 28 in copper, TiN and AuAl₂, and in an earlier test by 38 in VN."}, "notes": ["The spectrum is that of independent particles, without local fields or spin–orbit coupling. The free electrons' damping isn't calculated, but taken as 0.1 eV. The transitions between bands are smeared by 0.1 eV, and their lifetimes, which would smooth peaks and dips, are left out.", "A reflectance is a flat surface's at normal incidence, and the colour is that of its mirror reflection in daylight. They and ε are means over polarisations. The film is free-standing and has that mean ε, and the sunlight is AM1.5G. The sphere is far smaller than the wavelength, and a value for a range is a mean over photon energy.", "The lowest plasmon is taken as the first energy at which ε₁ rises through zero with an ε₂ under 2, or under 5 if that zero is sharp. The strongest peak of energy loss can lie far higher. Over 8 eV ε₁ often grazes zero, so the plasmon can be many eV wide, and another zero could have counted. Its energy hasn't been tested against measurement."], "structure": {"cell": {"a": 4.414, "c": 4.35}, "sites": [["Mg", "1a", 0, 0, 0], ["Zn", "1c", 0.5, 0.5, 0], ["In", "2e", 0, 0.5, 0.5]], "relaxed_in": "r²SCAN", "starting_structure": "a calculated one from the Alexandria database"}, "values": {"unscreened_plasma_energy_of_free_electrons_eV": 9.88, "least_unscreened_plasma_energy_over_polarisations_eV": 9.48, "polarisation_of_plasmon_and_onset": "none, as they are those of the mean ε", "lowest_plasmon_eV": 11.51, "interband_onset_eV": null, "reflectance_percent": {"450 nm": 88, "550 nm": 89, "633 nm": 89, "650 nm": 89}, "permittivity_at_633_nm": {"ε1": -41, "ε2": 17}, "interband_ε2": {"0.5 eV": 60, "0.75 eV": 51, "1 eV": 43, "1.25 eV": 57, "1.5 eV": 41, "2 eV": 15, "3 eV": 5.2, "5 eV": 1.1}, "plasmonic_quality_−ε1/ε2_at_633_nm": 2.4, "colour_CIELAB": {"L*": 95, "a*": 0, "b*": 0, "C*": 1}, "sunlight_absorbed_by_an_opaque_piece_percent": 12, "daylight_through_a_10_nm_film_percent": 14, "width_of_hyperbolic_range_eV": 0.0, "absorption_of_a_small_sphere_in_water_um2_per_um3": {"400 to 700 nm": 4.2, "700 to 1350 nm": 1.3}, "mean_interband_ε2_from_800_to_2500_nm": 51}, "ground_state": {"method": "r²SCAN", "program": "dft", "energy_above_hull_meV_per_atom": 88, "magnetic_order": "none"}, "notes_on_the_results": {"notes": ["The free electrons' plasma energy is 9.88 eV (10.1 across c and 9.5 along c). With the transitions between bands, the lowest plasmon lies at 11.51 eV, where the mean ε₁ rises through zero and ε₂, with the free electrons' part, is 0.20.", "Up to 8 eV, the mean ε₂ of the transitions between bands has local peaks of 64 at 0.6 eV and 58 at 1.2 eV. It is already over 1 at 0.3 eV, the lowest energy that is looked at, so no onset is given. A clear window, in which it stays under 1 just above the plasmon, is looked for only where the plasmon lies under 5 eV.", "At 633 nm, depending on the polarisation, it reflects 91% across c and 85% along c, a contrast of 7 points by the unrounded values.", "The absorption of a small sphere of it in water has no strong, clear peak between 0.5 and 5 eV, but rises to 78 μm² per μm³ by 5 eV. The sphere's plasmon needs ε₁ near −3.5 and a small ε₂."]}, "run_times": {"this_property": ["r²SCAN single point with independent-particle optics (4 atoms, 686 k-points, 52 bands, k·p interpolation between the k-points): 55 s on 4 vCPUs (Intel Xeon)."]}}